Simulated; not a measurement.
{"fragment": "I", "formula": "I", "covered_by": "Cl*, 10 in the cell, or 6.3 a nm²", "face": "PtSi(011)", "about": "Part of a network of reactions for the thermal atomic layer deposition of PtSi on itself. The slab was cut from the crystal at rev-vdW-DF2's lattice (a = 5.657, b = 3.626, c = 5.967 Å), and is 8.2 Å thick, with its lowest 50% of atoms held and Si outermost. In rev-vdW-DF2 it had the lowest surface energy of 37 endings of 9 low-index faces that aren't polar, each in its smallest cell, at chemical potentials midway between those of the film's equilibria with its two neighbouring solids. In rev-vdW-DF2's tests of this slab with Cl, CO and an adatom, a finer k-mesh than the energies' moved an energy of adsorption by up to 0.02 eV (1.4%), and more held layers by 0.11 eV (9.7%), where the percentages are of those energies' mean size.", "method": "Plane-wave PAW DFT in our DFT code. rev-vdW-DF2 made the structures and vibrations, from starts that learned potentials proposed, and r²SCAN+rVV10, optB88-vdW and RPBE are single points on those structures. optB88-vdW is close kin to rev-vdW-DF2, so their agreement shows little. RPBE has no dispersion, so it binds large fragments too weakly, to the slab and to each other. A star marks what is adsorbed. Energies are electronic, with no zero-point energy unless they say so. PET-MAD ran with D3 dispersion. The slab is Pt48Si48, with its lowest 48 atoms held, in a cell of 1.58 nm² by 22.5 Å, with a dipole correction. Its k-mesh is 2×2 shifted for structures and 2×2 shifted for energies, which are extrapolated from a Gaussian smearing of 0.2 eV. Each energy had a search for lower electronic states. rev-vdW-DF2's also tested for a magnet, and the other methods have spin only where it found one. In a bond or a structure the slab's atoms are marked (s) and the layer's (l), and z is from the slab's highest atom under the layer alone. Atoms count as bonded within 1.22 times the sum of their covalent radii plus 0.1 Å, and hollows of different stacking aren't told apart. Wavenumbers are with the slab held still, so by the reduced mass the stretch of a bond to one of its atoms is too low, by up to about half where that atom is much the lighter. The layer is held still too, so the stretch of a heavy atom's bond to one of its light atoms can be several times too low. The layer's copies are spectators, and whatever the equation names is added to them. Every structure has that same count, which stay whole on the slab but are arranged anew, and its energy is taken against the layer alone, as its own search arranged it, which needn't be the lowest way. What is added can squeeze the spectators into the rest of a small cell, which can cost more than on a wide face at this coverage. Only a metal atom that is added, bare or in a complex, may bond to spectators, and not if one of its ligands is their like. Any other bond to one counts as another species, and so as another step. Whether such a layer would form, or last at a process's temperature, isn't tested here.", "the_layer_alone_in_rev-vdW-DF2": {"copies_by_their_bonds": {"Cl to 1 Si": 8, "Cl to 1 Pt and 1 Si": 2}}, "known_errors": ["Against 9 binding energies of H, O and small molecules on Ru, Rh and Ir, derived from measurements, the mean absolute error was 0.33 eV (29% of the mean size) in rev-vdW-DF2, 0.49 (43%) in r²SCAN+rVV10, 0.33 (29%) in optB88-vdW and 0.29 (25%) in RPBE. In rev-vdW-DF2, all of them were too strong. RPBE's error is mostly that of NH₃ and two alkanes, which it binds too weakly or not at all. In rev-vdW-DF2, 7 differences between them of over 0.2 eV (0.61 on average) were 25% off, and 100% had the right sign. So rev-vdW-DF2 missed our pass mark (0.2 eV and 25%, with differences under 50% off and 85% right in sign). Trends between faces are barely tested. No measured case had a halogen, a precursor or a large ligand, or was on Mo or a compound.", "That check is of clean faces. Among spectators only two values were checked, water's binding among O on Ru and CO's barrier to burning among O on Rh (with 0.44 of a layer, against the measured 0.5), and the mean absolute error was 0.18 eV (20% of the mean size) in rev-vdW-DF2, 0.33 (37%) in r²SCAN+rVV10, 0.18 (21%) in optB88-vdW and 0.27 (30%) in RPBE. These are too few for a pass.", "A lower arrangement may exist. A fragment that is no step's reactant has seldom had such a start.", "Of 161 random states and tops on covered faces, a search twice as long from another seed found one lower by over 0.1 eV for 29 (18%), by 1.12 eV at most, and only a higher one for 25. It found one for 1 of the 2 that had none.", "In 14 random cases with no spin in the narrower cells, VASP's r²SCAN+rVV10 gave the saddles' heights over their two ends within 0.008 eV of this program's on average (1.0% of their mean size), and 0.04 eV at worst."], "search": "The learned potential PET-MAD relaxed 56 starts, and then 32 changes to the lowest. Another learned potential relaxed the lowest again. DFT relaxed 5 of the proposed structures.", "reaction": "I(g) → I*", "its_energy_eV": {"covered": {"rev-vdW-DF2": -1.63, "r²SCAN+rVV10": -1.55, "optB88-vdW": -1.68, "RPBE": -0.74, "range": "0.94 eV, 67% of their mean size (0.13 eV without RPBE)", "signs": "agree"}, "clean": {"rev-vdW-DF2": -2.73, "r²SCAN+rVV10": -2.89, "optB88-vdW": -2.72, "RPBE": -2.31}}, "rise_from_the_clean_face_eV": {"rev-vdW-DF2": 1.1, "r²SCAN+rVV10": 1.34, "optB88-vdW": 1.04, "RPBE": 1.58, "range": "0.54 eV, 43% of their mean size (0.30 eV without RPBE)", "signs": "agree"}, "in_rev-vdW-DF2": {"bonded": "I to 2 Pt and 1 Si", "bonded_on_the_clean_face": "I to 1 Si", "bonds_to_the_slab_Å": {"I1–Si(s)": [2.65], "I1–Pt(s)": [2.84, 3.12]}, "bader_charge_e": -0.14, "work_function_eV": {"the_layer_alone": 5.53, "with_it": 5.41}, "wavenumbers_cm-1": "68 86 119", "to_the_nearest_spectators_Å": ["I1–Cl(l) 3.59", "I1–Cl(l) 3.61", "I1–Cl(l) 3.67"], "structure_Å": "I1 0.00 0.00 1.17; Pt(s) -0.85 -1.37 -1.50; Pt(s) 0.71 1.22 -1.30; Si(s) 2.01 -1.25 -0.02; Cl(l) 3.03 -1.84 1.70; Cl(l) -3.03 1.91 1.62; Cl(l) 2.46 2.69 1.66"}, "notes_on_the_results": {"doubts": ["I*, with the layer, moves an atom of the slab by about 0.78 Å, so it doesn't simply lie on the face as that was cut."]}, "run_times": ["a search for a fragment's layers with the learned potential PET-MAD (120 atoms): 2,849 s on 16 vCPUs (AMD EPYC).", "anneals by molecular dynamics, and relaxations with a learned potential, and not DFT (106 atoms): 111 s on one shared H100.", "relaxations with a learned potential, and not DFT, 2 runs (106 to 107 atoms): 1 to 2 s each on one shared H100.", "rev-vdW-DF2 relaxation of a slab in our DFT code, 10 runs (106 to 107 atoms): 118 to 409 s each on 16 vCPUs (AMD EPYC, Intel Xeon).", "rev-vdW-DF2 single point on a slab in our DFT code, with a search for lower electronic states, 4 runs (106 to 107 atoms): 43 to 606 s each on 16 vCPUs (AMD EPYC, Intel Xeon).", "a search for a fragment's poses with the learned potential PET-MAD (97 atoms): 67 s on 16 vCPUs (AMD EPYC).", "a search for a fragment's poses among spectators with the learned potential PET-MAD (107 atoms): 356 s on 16 vCPUs (AMD EPYC).", "r²SCAN+rVV10 single point on a slab in our DFT code, with a search for lower electronic states, 2 runs (106 to 107 atoms): 173 to 215 s each on 16 vCPUs (AMD EPYC).", "optB88-vdW single point on a slab in our DFT code, with a search for lower electronic states, 2 runs (106 to 107 atoms): 53 to 63 s each on 16 vCPUs (AMD EPYC).", "RPBE single point on a slab in our DFT code, with a search for lower electronic states, 2 runs (106 to 107 atoms): 38 to 45 s each on 16 vCPUs (AMD EPYC).", "rev-vdW-DF2 force constants of an adsorbate by finite differences in our DFT code (107 atoms): 201 s on 16 vCPUs (AMD EPYC)."]}